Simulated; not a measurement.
{"material": "amorphous Dy₀.₈Si₀.₂O₁.₆ on InP", "family": "amorphous insulators on silicon, germanium and other cubic channels", "design": {"channel": "InP", "host": "Dy", "guest": "Si", "share": 0.2, "nitrogen": 0}, "what": "one periodic stack of amorphous Dy₀.₈Si₀.₂O₁.₆ and InP(001), with two interfaces", "formula": "Dy44In48O100P40Si11", "method": "A stack is periodic, with two abrupt interfaces on InP(001), and has no native oxide, interlayer, hydrogen or fixed charge. Both of the channel's faces end in In. The insulator has just enough extra anions to take the electrons of the faces' cut bonds. The insulator was melted and quenched between the faces by the learned potential PET-MAD, with every mass set to 25 u, under restraints that keep the channel whole, its back bonds free of anions, the anions apart and the film unpolarised. Then r²SCAN relaxed it for up to about eight steps at one k-point, with the channel's inner planes held, and lined up the two sides by the potentials at their atoms. The insulator's edges are medians over 6 cells of the glass alone, which PET-MAD quenched and r²SCAN relaxed. They are from PBE0 with 1/ε∞ of exact exchange, in one snapshot of PET-MAD's zero-point and 300 K vibrations. The channel's edges are HSE06's at r²SCAN's lattice, with the valence edge raised as spin–orbit coupling raises r²SCAN's. The code is our DFT code, but for the channel's lattice and spin–orbit shift and the glass's ε∞, which are VASP's.", "check_against_measurements": {"summary": "This method failed its check, against internal photoemission from one group on 12 channels and photoemission from seven groups on silicon. Between channels, a change in the insulator's conduction edge over the channel's valence edge was 0.68 eV off (root mean square), where 0.5 was allowed and predicting no change gives 0.70. A change of insulator was 0.69 eV off for electrons, against 0.64, and 0.87 for holes, against 0.92. Without silica, both were about twice as far off as predicting no change. Against internal photoemission, the conduction edges of insulators other than silica lay 0.5 eV too low on silicon, on average, and 0.5 eV too high on germanium. Barriers for holes were 0.7 eV too high on average, and Al₂O₃'s and HfO₂'s on silicon 0.9 to 2.3 eV too high. Nine of the alloy channels weren't compared, SiGe among them. The channel's gap, which the barrier for electrons subtracts, is unchecked, as are the density, the permittivity and the bonds.", "properties": {}}, "known_limit": "Where our DFT code holds a lanthanide's 4f shell in the core, it uses pslibrary's PAW files with an added f projector. That projector was set by agreement with VASP, so a repeat in VASP isn't wholly independent.", "caveats": ["The potential feels no long-range field, and it sets where the ions near the interface end up, and so the interface's dipole. Melting eight pairs again in r²SCAN moved their mean barriers by up to 0.7 eV, and the standard errors leave that out.", "A stack has a gap if r²SCAN gives it over 0.3 eV at its one k-point. The others are averaged in, and the mean is unsound if they are the majority.", "The learned potential treated Dy as Y. DFT has Dy with its 4f shell in the core, so the edges leave out any 4f levels.", "By our own rule, a cell is partly crystallised if its cations' strongest Bragg peak is over half a perfect crystal's. Glassy ones have 0.15 to 0.4 of it, and some lie between.", "The hybrid's gaps of these glasses can miss those of real films by about 2 eV either way. Silica's is 9.9 eV against a measured 8.9 (Afanas'ev and Stesmans, 2000)."], "this_stack": {"electron_barrier_ev": 2.243, "hole_barrier_ev": 2.548, "r2scan_gap_at_one_k_point_ev": 1.673}, "mean_of_all_stacks": {"electron_barrier_ev": 2.626, "hole_barrier_ev": 2.166, "percent_with_a_gap": 100.0}, "partly_crystallised": false, "strongest_bragg_peak_of_the_cations": 0.256, "mean_atom_of_the_channel_faces": {"bonds_to_insulator_anions": 2.625, "bonds_to_insulator_cations": 0.062, "bonds_along_the_face": 0.0, "share_with_under_four_bonds": 0.062}, "largest_force_left_ev_angstrom": 0.082, "quench_ps": 13.8, "structure_from_learned_potential": {"lattice_angstrom": [[11.81, 0.0, 0.0], [0.0, 11.81, 0.0], [0.0, 0.0, 33.206]], "sites_fractional": [["In", 0.0098, 0.0127, 0.4477], ["In", 0.2896, 0.281, 0.4526], ["In", 0.0214, 0.4178, 0.4573], ["In", 0.3118, 0.7973, 0.4513], ["In", 0.5304, 0.0309, 0.4392], ["In", 0.7339, 0.276, 0.4514], ["In", 0.5263, 0.4968, 0.456], ["In", 0.7186, 0.7162, 0.4346], ["P", 0.1415, 0.363, 0.3987], ["P", 0.3808, 0.1396, 0.4007], ["P", 0.1397, 0.8802, 0.4055], ["P", 0.3914, 0.6311, 0.4084], ["P", 0.6263, 0.3872, 0.3979], ["P", 0.8726, 0.1366, 0.407], ["P", 0.6322, 0.8805, 0.3983], ["P", 0.8926, 0.6208, 0.4065], ["In", 0.0008, 0.2482, 0.3569], ["In", 0.254, 0.0067, 0.3573], ["In", 0.0059, 0.7553, 0.3589], ["In", 0.2564, 0.5099, 0.3588], ["In", 0.5049, 0.2576, 0.3548], ["In", 0.7624, 0.0092, 0.3565], ["In", 0.4991, 0.7501, 0.3559], ["In", 0.7594, 0.5069, 0.3565], ["P", 0.125, 0.125, 0.3112], ["P", 0.375, 0.375, 0.3112], ["P", 0.125, 0.625, 0.3112], ["P", 0.375, 0.875, 0.3112], ["P", 0.625, 0.125, 0.3112], ["P", 0.875, 0.375, 0.3112], ["P", 0.625, 0.625, 0.3112], ["P", 0.875, 0.875, 0.3112], ["In", 0.0, 0.0, 0.2667], ["In", 0.25, 0.25, 0.2667], ["In", 0.0, 0.5, 0.2667], ["In", 0.25, 0.75, 0.2667], ["In", 0.5, 0.0, 0.2667], ["In", 0.75, 0.25, 0.2667], ["In", 0.5, 0.5, 0.2667], ["In", 0.75, 0.75, 0.2667], ["P", 0.125, 0.375, 0.2223], ["P", 0.375, 0.125, 0.2223], ["P", 0.125, 0.875, 0.2223], ["P", 0.375, 0.625, 0.2223], ["P", 0.625, 0.375, 0.2223], ["P", 0.875, 0.125, 0.2223], ["P", 0.625, 0.875, 0.2223], ["P", 0.875, 0.625, 0.2223], ["In", 0.0, 0.25, 0.1778], ["In", 0.25, 0.0, 0.1778], ["In", 0.0, 0.75, 0.1778], ["In", 0.25, 0.5, 0.1778], ["In", 0.5, 0.25, 0.1778], ["In", 0.75, 0.0, 0.1778], ["In", 0.5, 0.75, 0.1778], ["In", 0.75, 0.5, 0.1778], ["P", 0.125, 0.125, 0.1334], ["P", 0.375, 0.375, 0.1334], ["P", 0.125, 0.625, 0.1334], ["P", 0.375, 0.875, 0.1334], ["P", 0.625, 0.125, 0.1334], ["P", 0.875, 0.375, 0.1334], ["P", 0.625, 0.625, 0.1334], ["P", 0.875, 0.875, 0.1334], ["In", 0.9974, 0.0018, 0.0891], ["In", 0.2452, 0.2543, 0.0876], ["In", 0.9968, 0.5009, 0.085], ["In", 0.2513, 0.7494, 0.0901], ["In", 0.5019, 0.9953, 0.0893], ["In", 0.7543, 0.2497, 0.0874], ["In", 0.5002, 0.4995, 0.0882], ["In", 0.7558, 0.7432, 0.0858], ["P", 0.1229, 0.3753, 0.0376], ["P", 0.3639, 0.1129, 0.0475], ["P", 0.118, 0.8641, 0.0478], ["P", 0.3794, 0.6315, 0.0431], ["P", 0.6191, 0.3715, 0.0422], ["P", 0.8963, 0.1414, 0.0432], ["P", 0.6238, 0.8696, 0.0409], ["P", 0.8773, 0.6239, 0.0354], ["In", 0.0058, 0.2688, 0.9792], ["In", 0.2318, 0.9903, 0.0009], ["In", 0.0426, 0.7336, 0.9894], ["In", 0.2467, 0.516, 0.0001], ["In", 0.5117, 0.2137, 0.0072], ["In", 0.7603, 0.0122, 0.0103], ["In", 0.4813, 0.762, 0.9927], ["In", 0.7429, 0.4861, 0.9918], ["O", 0.5645, 0.8318, 0.5917], ["O", 0.805, 0.3234, 0.6513], ["O", 0.4327, 0.9164, 0.4725], ["O", 0.0388, 0.2096, 0.8268], ["Dy", 0.978, 0.6566, 0.7102], ["Dy", 0.6465, 0.1995, 0.8363], ["O", 0.1117, 0.4241, 0.846], ["O", 0.2843, 0.358, 0.575], ["O", 0.6183, 0.3778, 0.8207], ["O", 0.3683, 0.4361, 0.7164], ["O", 0.8364, 0.5305, 0.7209], ["O", 0.8662, 0.4365, 0.8167], ["Dy", 0.5129, 0.7638, 0.87], ["O", 0.2191, 0.0417, 0.5674], ["O", 0.6254, 0.8643, 0.9153], ["O", 0.1364, 0.5491, 0.5777], ["O", 0.9386, 0.0545, 0.5773], ["O", 0.845, 0.7794, 0.6241], ["Dy", 0.0823, 0.9351, 0.729], ["O", 0.9548, 0.8823, 0.4878], ["O", 0.7375, 0.7688, 0.7445], ["Dy", 0.509, 0.0206, 0.9319], ["O", 0.3754, 0.2923, 0.6431], ["O", 0.5723, 0.9047, 0.8308], ["Dy", 0.7383, 0.9495, 0.8676], ["O", 0.5156, 0.0867, 0.5557], ["Dy", 0.1693, 0.2108, 0.5403], ["O", 0.724, 0.6147, 0.8023], ["O", 0.5714, 0.1793, 0.6565], ["O", 0.9285, 0.693, 0.9421], ["Dy", 0.9969, 0.0021, 0.9324], ["Dy", 0.7442, 0.1636, 0.6875], ["O", 0.7638, 0.013, 0.7228], ["O", 0.1516, 0.7173, 0.805], ["Dy", 0.9291, 0.1377, 0.7819], ["O", 0.5268, 0.1141, 0.7789], ["Dy", 0.4543, 0.7056, 0.6223], ["Si", 0.5042, 0.4319, 0.7181], ["O", 0.3096, 0.5648, 0.8023], ["O", 0.1019, 0.7498, 0.5412], ["O", 0.7739, 0.2928, 0.8737], ["O", 0.285, 0.0458, 0.8197], ["Si", 0.0518, 0.1551, 0.6808], ["O", 0.6265, 0.3835, 0.495], ["Dy", 0.0141, 0.6768, 0.5976], ["O", 0.6559, 0.615, 0.4797], ["Dy", 0.5014, 0.5275, 0.9341], ["Dy", 0.7504, 0.7644, 0.951], ["O", 0.1605, 0.9179, 0.8739], ["O", 0.9311, 0.6975, 0.7775], ["O", 0.2605, 0.6597, 0.8738], ["Dy", 0.0102, 0.842, 0.8333], ["Dy", 0.3698, 0.004, 0.5264], ["O", 0.2387, 0.1344, 0.8858], ["Dy", 0.75, 0.8518, 0.6818], ["O", 0.1453, 0.1245, 0.9696], ["O", 0.1216, 0.8767, 0.9575], ["O", 0.9019, 0.4928, 0.899], ["O", 0.2749, 0.9005, 0.7336], ["Si", 0.2406, 0.7698, 0.5366], ["Dy", 0.8903, 0.2314, 0.5959], ["O", 0.3401, 0.1768, 0.5052], ["O", 0.8453, 0.3482, 0.9773], ["O", 0.0048, 0.9646, 0.7847], ["Dy", 0.7409, 0.2427, 0.9356], ["Dy", 0.2309, 0.4995, 0.5222], ["O", 0.7975, 0.8322, 0.8161], ["Si", 0.9047, 0.6298, 0.8991], ["Si", 0.2886, 0.7865, 0.7063], ["O", 0.3329, 0.4406, 0.9504], ["O", 0.0767, 0.8586, 0.608], ["O", 0.0705, 0.5109, 0.7437], ["Dy", 0.0141, 0.5426, 0.8081], ["O", 0.9254, 0.1366, 0.6605], ["O", 0.3738, 0.9031, 0.9719], ["O", 0.1634, 0.724, 0.709], ["O", 0.2323, 0.8786, 0.5057], ["O", 0.989, 0.6687, 0.8634], ["O", 0.7653, 0.3429, 0.5692], ["Dy", 0.0563, 0.9536, 0.5396], ["O", 0.6095, 0.1573, 0.4729], ["Si", 0.4332, 0.1783, 0.6636], ["Dy", 0.7232, 0.7342, 0.5793], ["O", 0.5949, 0.7372, 0.6683], ["O", 0.1182, 0.0412, 0.6639], ["Dy", 0.5113, 0.255, 0.5219], ["Dy", 0.9779, 0.7005, 0.4927], ["O", 0.5321, 0.5663, 0.8695], ["Dy", 0.4087, 0.9346, 0.7862], ["Dy", 0.2489, 0.5549, 0.7392], ["Dy", 0.2406, 0.9467, 0.6231], ["O", 0.1733, 0.6353, 0.9595], ["O", 0.6359, 0.1033, 0.8916], ["O", 0.6662, 0.568, 0.5851], ["O", 0.3897, 0.5163, 0.6173], ["Dy", 0.9383, 0.9572, 0.6325], ["O", 0.6411, 0.1134, 0.9777], ["O", 0.8485, 0.9226, 0.9661], ["O", 0.3898, 0.4068, 0.484], ["O", 0.8743, 0.6527, 0.5447], ["O", 0.0797, 0.0955, 0.4978], ["O", 0.4013, 0.1704, 0.7123], ["O", 0.0853, 0.2858, 0.672], ["Dy", 0.9645, 0.3201, 0.8753], ["O", 0.0464, 0.1267, 0.7286], ["O", 0.7676, 0.0798, 0.8147], ["O", 0.3032, 0.6719, 0.5108], ["O", 0.3285, 0.8078, 0.6598], ["O", 0.1044, 0.3461, 0.9276], ["O", 0.6252, 0.6332, 0.9737], ["O", 0.4318, 0.1811, 0.9516], ["O", 0.3724, 0.945, 0.8887], ["Dy", 0.6798, 0.9476, 0.7742], ["Dy", 0.1994, 0.491, 0.899], ["O", 0.088, 0.5608, 0.4846], ["Dy", 0.7374, 0.4398, 0.7673], ["O", 0.5756, 0.4598, 0.6785], ["O", 0.5323, 0.8722, 0.7453], ["O", 0.8628, 0.3827, 0.4797], ["Dy", 0.6589, 0.412, 0.6206], ["O", 0.3731, 0.6915, 0.7247], ["O", 0.3292, 0.3695, 0.8687], ["O", 0.5463, 0.5167, 0.7551], ["Dy", 0.7246, 0.4822, 0.8658], ["Si", 0.7973, 0.7211, 0.7865], ["Si", 0.2632, 0.0082, 0.8662], ["O", 0.653, 0.4201, 0.9328], ["O", 0.9156, 0.9321, 0.8809], ["O", 0.924, 0.1782, 0.9287], ["O", 0.0512, 0.3, 0.5831], ["O", 0.5544, 0.3078, 0.737], ["O", 0.3772, 0.2807, 0.7871], ["O", 0.5121, 0.3475, 0.583], ["O", 0.1575, 0.341, 0.494], ["Dy", 0.5602, 0.6959, 0.7298], ["Dy", 0.2604, 0.7974, 0.9238], ["O", 0.7367, 0.0018, 0.6405], ["O", 0.77, 0.6661, 0.8929], ["O", 0.3744, 0.7742, 0.8208], ["Dy", 0.2242, 0.2486, 0.8302], ["Dy", 0.4479, 0.4488, 0.8229], ["Si", 0.46, 0.2154, 0.7546], ["Dy", 0.7568, 0.4798, 0.5259], ["Si", 0.3943, 0.3831, 0.6046], ["Dy", 0.1405, 0.4169, 0.6208], ["O", 0.395, 0.0608, 0.6409], ["O", 0.3117, 0.8073, 0.5767], ["O", 0.946, 0.8468, 0.6951], ["O", 0.8316, 0.277, 0.7389], ["Dy", 0.9292, 0.3924, 0.6955], ["O", 0.0155, 0.5429, 0.6535], ["Si", 0.2703, 0.6835, 0.8251], ["Dy", 0.5673, 0.015, 0.611], ["Dy", 0.2654, 0.2451, 0.9377], ["O", 0.4333, 0.7087, 0.9318]]}, "structure_after_r2scan": {"lattice_angstrom": [[11.81, 0.0, 0.0], [0.0, 11.81, 0.0], [0.0, 0.0, 33.206]], "sites_fractional": [["In", 0.0103, 0.0099, 0.4478], ["In", 0.2873, 0.2791, 0.4533], ["In", 0.021, 0.4164, 0.4574], ["In", 0.3097, 0.7974, 0.4514], ["In", 0.5294, 0.0293, 0.4393], ["In", 0.7318, 0.2754, 0.4518], ["In", 0.5247, 0.4945, 0.4564], ["In", 0.7167, 0.7134, 0.435], ["P", 0.1409, 0.3616, 0.3988], ["P", 0.3797, 0.139, 0.4011], ["P", 0.1404, 0.8798, 0.4051], ["P", 0.3908, 0.6311, 0.409], ["P", 0.6255, 0.3867, 0.3981], ["P", 0.872, 0.1353, 0.4077], ["P", 0.6331, 0.8794, 0.3988], ["P", 0.8911, 0.6204, 0.4067], ["In", 0.9998, 0.2471, 0.3571], ["In", 0.2541, 0.0065, 0.3572], ["In", 0.0052, 0.7548, 0.3592], ["In", 0.2563, 0.5098, 0.3593], ["In", 0.5043, 0.2566, 0.3551], ["In", 0.7625, 0.0087, 0.3566], ["In", 0.4988, 0.7498, 0.3563], ["In", 0.7591, 0.5067, 0.3567], ["P", 0.125, 0.125, 0.3112], ["P", 0.375, 0.375, 0.3112], ["P", 0.125, 0.625, 0.3112], ["P", 0.375, 0.875, 0.3112], ["P", 0.625, 0.125, 0.3112], ["P", 0.875, 0.375, 0.3112], ["P", 0.625, 0.625, 0.3112], ["P", 0.875, 0.875, 0.3112], ["In", 0.0, 0.0, 0.2667], ["In", 0.25, 0.25, 0.2667], ["In", 0.0, 0.5, 0.2667], ["In", 0.25, 0.75, 0.2667], ["In", 0.5, 0.0, 0.2667], ["In", 0.75, 0.25, 0.2667], ["In", 0.5, 0.5, 0.2667], ["In", 0.75, 0.75, 0.2667], ["P", 0.125, 0.375, 0.2223], ["P", 0.375, 0.125, 0.2223], ["P", 0.125, 0.875, 0.2223], ["P", 0.375, 0.625, 0.2223], ["P", 0.625, 0.375, 0.2223], ["P", 0.875, 0.125, 0.2223], ["P", 0.625, 0.875, 0.2223], ["P", 0.875, 0.625, 0.2223], ["In", 0.0, 0.25, 0.1778], ["In", 0.25, 0.0, 0.1778], ["In", 0.0, 0.75, 0.1778], ["In", 0.25, 0.5, 0.1778], ["In", 0.5, 0.25, 0.1778], ["In", 0.75, 0.0, 0.1778], ["In", 0.5, 0.75, 0.1778], ["In", 0.75, 0.5, 0.1778], ["P", 0.125, 0.125, 0.1334], ["P", 0.375, 0.375, 0.1334], ["P", 0.125, 0.625, 0.1334], ["P", 0.375, 0.875, 0.1334], ["P", 0.625, 0.125, 0.1334], ["P", 0.875, 0.375, 0.1334], ["P", 0.625, 0.625, 0.1334], ["P", 0.875, 0.875, 0.1334], ["In", 0.9973, 0.0017, 0.0888], ["In", 0.2456, 0.2542, 0.0874], ["In", 0.997, 0.5007, 0.0848], ["In", 0.251, 0.7494, 0.0898], ["In", 0.5012, 0.9956, 0.089], ["In", 0.754, 0.2496, 0.087], ["In", 0.5003, 0.499, 0.088], ["In", 0.7559, 0.7426, 0.0853], ["P", 0.1215, 0.3735, 0.0371], ["P", 0.3626, 0.1116, 0.0469], ["P", 0.1161, 0.8627, 0.0474], ["P", 0.3791, 0.6309, 0.0426], ["P", 0.6177, 0.3701, 0.0413], ["P", 0.896, 0.1412, 0.0423], ["P", 0.6216, 0.8685, 0.0405], ["P", 0.8771, 0.6228, 0.0346], ["In", 0.0036, 0.2664, 0.9788], ["In", 0.2295, 0.9883, 0.0003], ["In", 0.041, 0.7324, 0.9887], ["In", 0.2453, 0.5154, 0.9994], ["In", 0.5104, 0.2112, 0.006], ["In", 0.7589, 0.0104, 0.0096], ["In", 0.4798, 0.7606, 0.9918], ["In", 0.7418, 0.4847, 0.9914], ["O", 0.5611, 0.8298, 0.5926], ["O", 0.8022, 0.3218, 0.6507], ["O", 0.4296, 0.9172, 0.4726], ["O", 0.0346, 0.2081, 0.8263], ["Dy", 0.9759, 0.6536, 0.7104], ["Dy", 0.6439, 0.1969, 0.836], ["O", 0.1089, 0.4209, 0.8458], ["O", 0.2807, 0.3567, 0.5759], ["O", 0.6158, 0.3759, 0.8209], ["O", 0.3652, 0.435, 0.7163], ["O", 0.8332, 0.529, 0.7205], ["O", 0.8618, 0.4351, 0.8158], ["Dy", 0.5112, 0.7599, 0.8699], ["O", 0.216, 0.0394, 0.5673], ["O", 0.6237, 0.8619, 0.9147], ["O", 0.1316, 0.5468, 0.5776], ["O", 0.9372, 0.0533, 0.577], ["O", 0.8409, 0.7801, 0.6231], ["Dy", 0.0797, 0.9324, 0.7286], ["O", 0.9559, 0.8792, 0.4877], ["O", 0.7363, 0.7686, 0.7439], ["Dy", 0.5068, 0.0176, 0.9317], ["O", 0.3732, 0.2909, 0.6436], ["O", 0.5705, 0.9012, 0.8302], ["Dy", 0.7353, 0.9475, 0.8672], ["O", 0.5154, 0.0843, 0.5558], ["Dy", 0.1649, 0.2089, 0.5409], ["O", 0.7201, 0.614, 0.8011], ["O", 0.5679, 0.1763, 0.657], ["O", 0.9258, 0.6901, 0.9413], ["Dy", 0.9935, 0.9993, 0.9318], ["Dy", 0.7409, 0.1625, 0.6874], ["O", 0.761, 0.0106, 0.7218], ["O", 0.1502, 0.7173, 0.8044], ["Dy", 0.926, 0.1347, 0.7819], ["O", 0.5232, 0.1111, 0.7787], ["Dy", 0.4523, 0.7051, 0.624], ["Si", 0.501, 0.4304, 0.7185], ["O", 0.3072, 0.5635, 0.8022], ["O", 0.1, 0.7474, 0.5412], ["O", 0.7716, 0.2895, 0.873], ["O", 0.282, 0.0444, 0.819], ["Si", 0.0477, 0.1526, 0.6807], ["O", 0.6246, 0.3819, 0.4956], ["Dy", 0.01, 0.6756, 0.5976], ["O", 0.6547, 0.6125, 0.4801], ["Dy", 0.4989, 0.5254, 0.9337], ["Dy", 0.7483, 0.7619, 0.9504], ["O", 0.1583, 0.9158, 0.8731], ["O", 0.929, 0.6954, 0.7772], ["O", 0.2561, 0.6581, 0.8735], ["Dy", 0.0083, 0.84, 0.8328], ["Dy", 0.3678, 0.0031, 0.5271], ["O", 0.2347, 0.1336, 0.8849], ["Dy", 0.7471, 0.8507, 0.6813], ["O", 0.1442, 0.1232, 0.9686], ["O", 0.1184, 0.8748, 0.9565], ["O", 0.8995, 0.4905, 0.8977], ["O", 0.2723, 0.8981, 0.7342], ["Si", 0.2386, 0.7678, 0.5367], ["Dy", 0.8862, 0.2284, 0.5962], ["O", 0.3376, 0.1751, 0.5061], ["O", 0.8435, 0.3473, 0.9757], ["O", 0.0007, 0.9624, 0.784], ["Dy", 0.7377, 0.2408, 0.9351], ["Dy", 0.2296, 0.4975, 0.5228], ["O", 0.7956, 0.8309, 0.8156], ["Si", 0.9016, 0.6276, 0.8983], ["Si", 0.2868, 0.7849, 0.7066], ["O", 0.3297, 0.4384, 0.9496], ["O", 0.0731, 0.8574, 0.6071], ["O", 0.0678, 0.5103, 0.7439], ["Dy", 0.0107, 0.5397, 0.8083], ["O", 0.9212, 0.1346, 0.6602], ["O", 0.3712, 0.9017, 0.9706], ["O", 0.1618, 0.7218, 0.7086], ["O", 0.2305, 0.8767, 0.5058], ["O", 0.9851, 0.6667, 0.8624], ["O", 0.7613, 0.34, 0.5692], ["Dy", 0.0544, 0.951, 0.5398], ["O", 0.6067, 0.1567, 0.4732], ["Si", 0.4301, 0.1762, 0.6639], ["Dy", 0.7198, 0.733, 0.5785], ["O", 0.5925, 0.7349, 0.6688], ["O", 0.1137, 0.0386, 0.6634], ["Dy", 0.5085, 0.2538, 0.5223], ["Dy", 0.9764, 0.6973, 0.4931], ["O", 0.5286, 0.5629, 0.8692], ["Dy", 0.4079, 0.9319, 0.787], ["Dy", 0.2469, 0.554, 0.7396], ["Dy", 0.2367, 0.9446, 0.6232], ["O", 0.1727, 0.6346, 0.9585], ["O", 0.6327, 0.1005, 0.8909], ["O", 0.6678, 0.5657, 0.5849], ["O", 0.3881, 0.5153, 0.6175], ["Dy", 0.935, 0.9554, 0.6322], ["O", 0.6391, 0.1104, 0.9766], ["O", 0.8462, 0.9211, 0.9648], ["O", 0.3888, 0.4035, 0.4847], ["O", 0.8724, 0.6525, 0.5449], ["O", 0.0791, 0.0934, 0.4981], ["O", 0.3971, 0.168, 0.7125], ["O", 0.0814, 0.2832, 0.6718], ["Dy", 0.9622, 0.3163, 0.8755], ["O", 0.0423, 0.1235, 0.7284], ["O", 0.7646, 0.0776, 0.8141], ["O", 0.3015, 0.6697, 0.5112], ["O", 0.3263, 0.8074, 0.6601], ["O", 0.1011, 0.3439, 0.9269], ["O", 0.6242, 0.6312, 0.9723], ["O", 0.4307, 0.1797, 0.9502], ["O", 0.3699, 0.9452, 0.8878], ["Dy", 0.6784, 0.9447, 0.7738], ["Dy", 0.1974, 0.4886, 0.8987], ["O", 0.089, 0.5594, 0.4845], ["Dy", 0.7338, 0.4374, 0.7673], ["O", 0.5739, 0.4587, 0.6793], ["O", 0.5307, 0.8697, 0.7449], ["O", 0.8615, 0.3831, 0.4798], ["Dy", 0.6558, 0.4111, 0.6207], ["O", 0.3724, 0.6901, 0.7246], ["O", 0.3249, 0.3674, 0.8683], ["O", 0.5423, 0.5141, 0.7559], ["Dy", 0.7214, 0.4786, 0.8658], ["Si", 0.7953, 0.7199, 0.7861], ["Si", 0.2601, 0.0071, 0.8655], ["O", 0.6511, 0.418, 0.9313], ["O", 0.9134, 0.9297, 0.88], ["O", 0.9205, 0.1757, 0.9281], ["O", 0.0467, 0.2987, 0.5835], ["O", 0.55, 0.3056, 0.7371], ["O", 0.3735, 0.278, 0.7872], ["O", 0.5089, 0.3464, 0.5833], ["O", 0.1558, 0.3395, 0.4946], ["Dy", 0.56, 0.6931, 0.7304], ["Dy", 0.258, 0.7965, 0.9232], ["O", 0.734, 0.0017, 0.6398], ["O", 0.7669, 0.664, 0.8922], ["O", 0.3731, 0.7718, 0.8212], ["Dy", 0.2201, 0.2473, 0.8299], ["Dy", 0.4449, 0.4458, 0.8229], ["Si", 0.4562, 0.2127, 0.7548], ["Dy", 0.7549, 0.4776, 0.5261], ["Si", 0.3912, 0.3818, 0.6053], ["Dy", 0.1363, 0.4152, 0.6211], ["O", 0.391, 0.0597, 0.6407], ["O", 0.3083, 0.8068, 0.5769], ["O", 0.9431, 0.8442, 0.6945], ["O", 0.827, 0.2756, 0.7382], ["Dy", 0.9247, 0.3902, 0.6952], ["O", 0.0112, 0.5411, 0.6533], ["Si", 0.2678, 0.6822, 0.8252], ["Dy", 0.5638, 0.0125, 0.6116], ["Dy", 0.2631, 0.243, 0.937], ["O", 0.4323, 0.7073, 0.9309]]}, "definitions": "The barrier for holes is the channel's valence edge less the insulator's, and that for electrons is the insulator's conduction edge less the channel's. By our own rule, the glass's valence edge passes over one filled level for every 20 anions, which in oxides usually puts it 0.2 to 0.7 eV under the highest, and with nitrogen can put it further. Its conduction edge passes over up to as many empty levels that are spread over fewer than ten atoms.", "run_times": ["r²SCAN and HSE06 on the channel's crystal in our DFT code (8 atoms): 28 s on 16 vCPUs (AMD EPYC).", "melt, quench and vibrations of the glass with PET-MAD, 6 runs (104 atoms): 2,718 to 3,386 s each on 4 vCPUs (AMD EPYC).", "r²SCAN relaxation of the glass in our DFT code, 6 runs (104 atoms): 102 to 587 s each on 16 vCPUs (AMD EPYC, Intel Xeon).", "levels of the glass in our DFT code, once with HSE06 and twice with dielectric-dependent PBE0, 6 runs (104 atoms): 257 to 673 s each on 16 vCPUs (AMD EPYC, Intel Xeon).", "melt and quench of the insulator on the channel with PET-MAD, 10 runs (243 atoms): 909 to 1,371 s each on 16 vCPUs (AMD EPYC, Intel Xeon).", "r²SCAN relaxation of the stack in our DFT code, 10 runs (243 atoms): 251 to 944 s each on 16 vCPUs (AMD EPYC, Intel Xeon)."]}